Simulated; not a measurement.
{"formula": "RbNdSeS", "space_group": "R3m", "property": "refractive index and optical absorption", "method": {"name": "r²SCAN+rVV10 by independent particles, moved to HSE06's gap, without excitons, local fields, phonons or spin–orbit coupling", "program": "our DFT code", "known_error": "We have no test with 4f electrons held in the core, and in our tests on 54 other crystals with direct gaps over 1.2 eV, it missed the refractive index measured below the gap by 3% on average."}, "notes": ["The 4f electrons of Nd are held in the core, so every transition from or to them is missing, and the real crystal can absorb light below these onsets.", "The onsets share the error of HSE06's gap. In our tests on six semiconductors with 4f electrons in the core, HSE06's gap was narrower than the measured one, mostly an edge of absorption, by 0.35 eV on average and by up to 0.6.", "Coordinates of k are in the reciprocal axes of the conventional cell.", "The remaining notes are on the crystal's structure and ground state.", "Nd is calculated as trivalent, with its 4f electrons held in the core, so their moment and levels are left out. Its PAW file is pslibrary's, regenerated with an added f projector that was set by agreement with VASP.", "The gap in r²SCAN+rVV10 is usually too narrow, but the 4f levels that are left out, above all Pr's and Tb's, can really lie inside a wide gap, and make the real one narrower still."], "structure": {"cell": {"a": 4.261, "c": 23.33}, "sites": [["Rb", "3a", 0, 0, 0], ["Nd", "3a", 0, 0, 0.4949], ["Se", "3a", 0, 0, 0.2326], ["S", "3a", 0, 0, 0.7647]], "relaxed_in": "r²SCAN+rVV10", "starting_structure": "a calculated one from the Open Quantum Materials Database"}, "values": {"refractive_index_at_long_wavelengths": 2.22, "electronic_permittivity": 4.93, "refractive_index_at_589_nm": 2.35, "refractive_index_at_589_nm_by_polarisation": {"across c": 2.4, "along c": 2.25}, "birefringence_at_long_wavelengths": 0.114, "birefringence_at_589_nm": 0.155, "abbe_number": 11, "onset_of_direct_absorption_at_1_per_μm_eV": 3.37, "onset_above_band_gap_eV": 0.56, "onset_of_direct_absorption_at_10_per_μm_eV": 3.49, "direct_absorption_at_589_nm_per_μm": 0, "efficiency_of_an_ideal_solar_cell_0.5_μm_thick_by_direct_absorption_percent": 1.5}, "ground_state": {"method": "r²SCAN+rVV10", "program": "our DFT code", "energy_above_hull_meV_per_atom": 4, "magnetic_order_without_4f_moments": "none"}, "notes_on_the_results": {"notes": ["Every transition is moved up by 0.58 eV, which makes the least direct gap 3.37 eV, as in HSE06. The band gap in HSE06 is 2.80 eV, and without phonons nothing is absorbed between the two.", "The transition across r²SCAN+rVV10's least direct gap, at the zone-boundary point k = (0, 0.5, 1), is allowed: its Kane energy 2|p|²/m is 1.73 eV, as a mean over polarisations (2.6 across c and 0.00 along c). Another strong transition lies only 0.10 eV higher, and isn't counted.", "The polarisations' onsets lie close together: their spread, from where one reaches 1 per μm to where all do, is 0.08 eV.", "Up to 10 eV, the mean ε₂, smoothed by 0.1 eV, has peaks of 7.0 at 4.1 eV and 8.1 at 6.7 eV.", "Sunlight (AM1.5G) offers 3.1 mA/cm² above the band gap of 2.80 eV, of which a film 500 nm thick on a mirror, with no reflection at its front, absorbs 0.7 by direct transitions. With only the radiative loss of a perfect absorber with that gap, a film's efficiency would be 1.5%. With so indirect a gap a real film also absorbs with a phonon's help, as silicon does, and could be far more efficient."]}, "run_times": {"this_property": ["Our DFT code, HSE06 single point with band energies (4 atoms, 81 k-points, bands at 3 k-points): 93 s on 16 vCPUs (Intel Xeon).", "Our DFT code, r²SCAN+rVV10 single point with independent-particle optics (4 atoms, 196 k-points, 49 bands, k·p interpolation between the k-points): 13 s on 4 vCPUs (AMD EPYC).", "Our DFT code, r²SCAN+rVV10 single point with independent-particle optics (4 atoms, 196 k-points, 1 k-point for the optics, 15 empty bands): 9 s on 4 vCPUs (AMD EPYC).", "Together these used 26 vCPU-minutes."]}}